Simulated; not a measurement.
{"formula": "Sc2NbC2", "space_group": "C2/c", "property": "relaxed structure and formation energy", "method": {"name": "r²SCAN", "program": "dft", "known_error": "On alloys and other crystals with few anions or none in our tests, it missed measured formation enthalpies by 0.05 eV per atom and volumes by 1.5% on average. Its competing phases and elements may have used any of our builds. Put on one zero, their energies agreed within 0.13 meV per atom in nine of ten, but about one magnetic run in fifty ended in another state."}, "notes": ["A learned potential took the relaxation's first steps, and DFT finished it. No distortion of lower symmetry was looked for, except any that an order of spins or orbitals brings, so the crystal may be unstable against one.", "The hull is built from a list of measured and predicted phases of these elements, in the same method. Most of those were relaxed by a learned potential and then loosely by DFT, which in a few left the potential's cell as it was.", "In our tests the cohesive energies of 22 transition metals missed by 0.4 eV per atom on average, and a compound carries its elements' errors in proportion.", "The states at the Fermi level are averaged over about 0.1 eV.", "A label such as Sc1 counts that element's sites, in the structure's order.", "The formation energy is relative to hcp Sc (ferromagnetic in r²SCAN, unlike the real metal; the moments lower that metal by about 40 meV per Sc atom), bcc Nb and graphite."], "structure": {"cell": {"a": 5.598, "b": 9.801, "c": 5.625, "beta": 108.02}, "sites": [["Sc", "4e", 0, 0.0794, 0.25], ["Sc", "4e", 0, 0.7577, 0.25], ["Nb", "4e", 0, 0.4422, 0.25], ["C", "8f", 0.2338, 0.4203, 0.9968]], "relaxed_in": "r²SCAN", "before_relaxation": {"source": "a calculated one from the Alexandria database", "space_group": "C2/c", "cell": {"a": 5.614, "b": 9.818, "c": 5.64, "beta": 108.03}, "sites": [["Sc", "4e", 0, 0.0796, 0.25], ["Sc", "4e", 0, 0.7576, 0.25], ["Nb", "4e", 0, 0.4417, 0.25], ["C", "8f", 0.2351, 0.4194, 0.9972]]}}, "values": {"formation_energy_eV_per_atom": -0.688, "energy_above_hull_meV_per_atom": 28, "cohesive_energy_eV_per_atom": 6.63, "band_gap_eV": 0.0, "states_at_fermi_level_per_eV_per_atom": 0.35, "unenhanced_sommerfeld_coefficient_mJ_per_K2_per_mol_of_atoms": 0.83, "density_g_per_cm3": 4.68, "volume_Å3_per_atom": 14.68, "magnetic_order": "none", "dimensions_of_bonding": 3, "is_polar": false, "nearest_neighbours_Å": {"Nb–C": 2.08, "Sc–C": 2.32}, "neighbours": {"Sc1": "4 C (2 at 2.32 and 2 at 2.33 Å), 5 Nb (2 at 3.11, 2 at 3.30 and 1 at 3.56 Å) and 7 Sc at 3.15 to 3.30 Å", "Sc2": "4 C (2 at 2.34 and 2 at 2.36 Å), 5 Nb (1 at 3.09, 2 at 3.33 and 2 at 3.43 Å) and 7 Sc (1 at 3.15, 2 at 3.23 and 4 at 3.30 Å)", "Nb": "4 C (2 at 2.08 and 2 at 2.22 Å), 2 Nb at 3.03 Å and 10 Sc at 3.09 to 3.56 Å", "C": "2 Nb at 2.08 and 2.22 Å and 4 Sc at 2.32 to 2.36 Å"}, "lowest_mixture_of_other_formulas": [{"formula": "Sc6Nb2C5", "space_group": "R-3m", "share_of_atoms": 0.65, "formation_energy_eV_per_atom": -0.679, "structure_is_from": "our own calculations"}, {"formula": "Sc2Nb2C3", "space_group": "C2/m", "share_of_atoms": 0.35, "formation_energy_eV_per_atom": -0.743, "structure_is_by_analogy": true}], "energy_above_that_mixture_meV_per_atom": 14}, "notes_on_the_results": {"notes": ["Through its 4 C, Sc1 shares edges with 3 Sc and 2 Nb, and corners with 6 Sc (Sc–C–Sc 88 to 174°) and 4 Nb. Through its 4 C, Sc2 shares edges with 3 Sc and 1 Nb, and corners with 6 Sc (Sc–C–Sc 88 to 174°) and 6 Nb. Through its 4 C, Nb shares edges with 3 Sc and 2 Nb, and corners with 10 Sc.", "The crystal lies 28 meV per atom above another structure of this formula, one from our own calculations in space group P-3m1. That structure has a formation energy of −0.716 eV per atom and 14.6 Å³ per atom, and is listed with 5 atoms in its primitive cell. On its own mesh of k-points, that structure's gap is zero in r²SCAN.", "The relaxed crystal is itself among the listed phases, one from Alexandria.", "No lower state came from starting with parallel spins."]}, "run_times": {"relaxation_and_ground_state": ["The learned potential PET-MAD, first guess at the structure, which DFT may not use (10 atoms): 10 s on 4 vCPUs (AMD EPYC).", "r²SCAN single point, 5 runs (10 atoms): from 12 s (240 k-points, light settings) to 37 s (240 k-points, spin-polarised, light settings) on 4 vCPUs (Intel Xeon), summing to 2.0 min.", "r²SCAN relaxation (10 atoms, 288 k-points, 5 steps): 46 s on 4 vCPUs (Intel Xeon Platinum 8375C).", "r²SCAN single point with band energies (10 atoms, 288 k-points, bands at 452 k-points): 84 s on 4 vCPUs (Intel Xeon Platinum 8259CL).", "Together these used 17 vCPU-minutes."]}}